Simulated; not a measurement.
{"formula": "Ba4SrTe5", "space_group": "I4/mmm", "property": "band gap under pressure", "method": {"name": "r²SCAN+rVV10, from cells of slightly less and more volume with the shape and atoms relaxed, at 0 K", "program": "dft", "known_error": "In our tests of r²SCAN on nine mostly stiff crystals without moments, the gap's dE/d ln V was on average 1.0 eV from the measured one and its dE/dP 7 meV per GPa, though a soft crystal's error per GPa can be many times that."}, "notes": ["The slopes leave out spin–orbit coupling, which can change them.", "The remaining notes are on the crystal's structure and ground state.", "The gap in r²SCAN+rVV10 is typically 20 to 30% too narrow, by our tests.", "With spin–orbit coupling a gap in r²SCAN+rVV10 is usually too narrow, so it needn't be nearer the real one than the gap without."], "values": {"gap_slope_with_pressure_meV_per_GPa": -63.2, "gap_slope_with_log_volume_eV": 2.09, "least_direct_gap_slope_with_log_volume_eV": 2.02, "hydrostatic_bulk_modulus_GPa": 33.0}, "structure": {"cell": {"a": 4.92, "c": 34.728}, "sites": [["Ba", "4e", 0, 0, 0.199], ["Ba", "4e", 0, 0, 0.4013], ["Sr", "2a", 0, 0, 0], ["Te", "2b", 0, 0, 0.5], ["Te", "4e", 0, 0, 0.0973], ["Te", "4e", 0, 0, 0.3001]], "relaxed_in": "r²SCAN+rVV10", "starting_structure": "a calculated one from the Alexandria database"}, "ground_state": {"method": "r²SCAN+rVV10", "program": "dft", "energy_above_hull_meV_per_atom": 11, "band_gap_eV": 1.9, "band_gap_with_spin_orbit_eV": 1.64, "magnetic_order": "none"}, "notes_on_the_results": {"notes": ["With 2% less and more volume (steps of 0.02 in ln V), and the shape and atoms relaxed, the pressure changes by +0.69 and −0.63 GPa, which is a bulk modulus of 33.0 GPa. Each 1% of volume changes a by 0.33% and c by 0.33%.", "The r²SCAN+rVV10 gap changes by −43 meV when squeezed and by +40 meV when stretched, so dE/d ln V is 2.09 eV and dE/dP is −63.2 meV per GPa.", "The least direct gap changes by −42 meV when squeezed and by +39 meV when stretched, so its dE/d ln V is 2.02 eV and its dE/dP is −61.2 meV per GPa.", "The remaining notes are on the crystal's structure and ground state.", "Another structure of this formula, one built by analogy with a form of Ba₄CaTe₅, in space group R-3m, lies 6 meV per atom below the crystal."]}, "run_times": {"this_property": ["r²SCAN+rVV10 relaxation in a fixed cell, 5 runs (10 atoms, 128 k-points): from 6 s (2 steps) to 13 s (4 steps) on 16 vCPUs (AMD EPYC), summing to 47 s.", "r²SCAN+rVV10 single point with band energies, 3 runs (10 atoms, 25 k-points, bands at 25 k-points): 15 to 17 s each on 4 vCPUs (AMD EPYC), summing to 47 s.", "Together these used 16 vCPU-minutes."]}}